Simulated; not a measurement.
{"subject": "A step of wet etching: the Si–Ge bond of SiF₃–Ge(GeH₃)₃, attacked in water by F⁻, with 3 further water molecules", "context": "The cluster is a free molecule that stands for one site of SiGe, with no lattice to hold it. The etchant is met in ammonium fluoride and buffered HF. Clusters and etchants are crossed systematically, so this needn't be a workable etch, and one step's rate isn't a film's etch rate.", "cluster_smiles": "F[Si:1](F)(F)[Ge:2]([GeH3])([GeH3])[GeH3]", "etchant_smiles": "[F-:3]", "numbered_atoms": "1 is the centre, 2 leaves it, and 3 or an atom like it attacks. Protons on N, O, S and halogens are free to move, so the names are of the starting forms.", "total_charge": -1, "method": {"search": "A learned potential (OrbMol-v2), with a correction for the solvent that we fitted to DFT, searched at random for the complexes, intermediates and saddles, with protons passing directly or by way of the other molecules. It kept only paths on which the named etchant breaks the named bond, though a water may bind the centre too, and which leave the cluster's other bonds whole. So an attack by another of the molecules, on another bond or on a capping group may be faster. Most of that search ran on a quicker network that we taught to copy the potential, which then refined the lowest. All structures are closed shells, so no path by way of radicals, or of the solid's own electrons and holes, was searched.", "structures_and_vibrations": "B3LYP-D4 in PySCF, in a C-PCM continuum of water with SMD's radii (but at least 2 Å for metals), then converged the lowest candidates, followed each saddle downhill to both its ends by relaxations in short steps, and gave the vibrations, by differences of its forces. Its basis is def2-SVP on H to F, and def2-TZVP on heavier atoms without the main groups' f functions, with diffuse functions on N, chalcogens and halogens. Every structure, vibration and energy here is from DFT or beyond. ", "energies": "Final energies are single points by PySCF, in the def2-TZVPD basis with density fitting, in SMD's continuum of water at 25 °C, with SMD18's radii for Br and I and at least 2 Å for each metal. Elements past Kr have def2's scalar-relativistic core potentials, and there is no other relativity, no spin–orbit coupling and no counterpoise correction. The second continuum is C-PCM, with 1.2 times the van der Waals radii (1.32 Å for H, and at least 2.4 Å for metals) and no surface tensions. The values in a vacuum are on the same structures. There most ions with two or more negative charges don't bind their last electrons, which only the basis holds in.", "charges_and_bond_orders": "Charges, Wiberg's bond orders (both in intrinsic atomic orbitals) and frontier levels are ωB97M-V's in SMD. Atoms are numbered by their lines in that point's own structure, and angles are in degrees.", "free_energies": "A free energy adds to each method's energy the zero-point and thermal terms of a rigid rotor and harmonic oscillator, with Grimme's free-rotor entropy for soft modes, at 1 mol/L. Each state is the lowest arrangement that was found for it, with no symmetry number or entropy of conformers, so values are for one bond. Changes of conformer and of hydrogen bonds, the moves of protons away from an intermediate's centre or within the reactants' and products' complexes, and a metal's uptake of water are all taken to be fast.", "barriers_and_rates": "The barrier is the largest rise in free energy along the path, from the separate reactants, their complex, or any intermediate that is reached before that rise's top. B3LYP-D4, with estimated thermal terms, judges which minima off the path are so reached. But where such a minimum seemed deep enough to raise the barrier, and its way in lay within about 30 kJ/mol of that top, ωB97M-V at 25 °C settles it for all methods. Every method's barrier is along the path that is lowest by ωB97M-V, which needn't be its own lowest. Rates are Eyring's, with no tunnelling or recrossing. The continuum is that of pure water at 25 °C at every temperature, which is a rough stand-in for a hot or concentrated bath, and its own entropy is counted in the energy. Bringing molecules together costs a gas's entropy here, so a barrier from the separate reactants probably grows too fast with temperature, by roughly 15 kJ/mol in 100 K, and these rates give no reliable activation energy."}, "known_errors": "These calculations missed their check against measurements, in every method. On 31 measured rates of molecules in water, ωB97M-V's barriers are 13 kJ/mol (17%) off on average, which is over a hundredfold in rate. It orders 49 of 53 clearly different pairs of molecules' rates rightly, but its differences are about as far off as the measured ones are large. Against 19 etch rates of Si, Ge and their compounds, each taken as one site's barrier, it's 27 kJ/mol (30%) off, and orders only 16 of 21 clear pairs rightly, so it doesn't predict selectivities. Its 22 activation energies are 30 kJ/mol (51%) too low on average. No molecule tested an oxidation, fluoride's attack on Si, or any bond of Si or Ge but Si–O, and nothing tested HfO₂, ZrO₂, a low-k film or any III–V compound but AlN. For bonds of Ge, ωB97M-V rightly makes SiGe slower than Si in TMAH, but with a barrier 40 kJ/mol (46%) too high. That of Ge in H₂O₂ is 57 (83%) too high, which wrongly makes it slower than Si there, though it really etches far faster. In our own tests, three new searches in place of the one, with an earlier and less thorough way of following them up, moved 102 barriers by 4 kJ/mol (6%) on average, 13 of them by over 10, and by at most 26. Converging and vibrating the structures again in a triple-zeta basis on every atom moved 21 smaller cases' barriers by 1.2 kJ/mol (1.4%) on average, and by at most 4. The forces leave out the grid's response. Adding it, on a finer grid, moved 34 structures' free energies by 0.3 kJ/mol on average (0.4% of a typical barrier), and by at most 3.", "separate_reactants": {"about": "The zero of every level is the cluster alone at 1 mol/L, and the etchant together with its waters at 1 mol/L, each in the continuum.", "cluster": {"centre": "Si2", "centre's_charge": 1.72, "centre's_neighbours": [{"atoms": "Si2–Ge5", "group": "Ge(Ge)(Ge)(Ge), which leaves", "length_ang": 2.363, "bond_order": 0.94, "charge": -0.24}, {"atoms": "Si2–F1", "group": "F", "length_ang": 1.61, "bond_order": 0.64, "charge": -0.58, "hydrogen_bonds_accepted": 0, "angle_from_the_leaving_atom": 115}, {"atoms": "Si2–F3", "group": "F", "length_ang": 1.61, "bond_order": 0.64, "charge": -0.58, "hydrogen_bonds_accepted": 0, "angle_from_the_leaving_atom": 114}, {"atoms": "Si2–F4", "group": "F", "length_ang": 1.61, "bond_order": 0.64, "charge": -0.58, "hydrogen_bonds_accepted": 0, "angle_from_the_leaving_atom": 115}], "highest_filled_eV": -9.524, "lowest_empty_eV": 0.9, "imaginary_modes_counted_as_real_per_cm": ["24i"]}, "etchant_with_its_waters": {"molecules": "F⁻ + 3 H₂O", "highest_filled_eV": -11.043, "imaginary_modes_counted_as_real_per_cm": ["44i"]}}, "mechanism": "associative: the centre takes a new group, and the bond breaks afterwards", "lowest_path_found": [{"point": "held point 1", "what": "No lower saddle was found for this part, in which Si2–F9 forms. In its place this is the structure relaxed with Si2–F9 held apart, from which DFT falls to the bonded side when it's let go.", "force_left_on_that_bond_eV_per_ang": 0.1, "free_energy_at_25_C_kJ_per_mol": {"ωB97M-V": 31.3, "PBE0-D3(BJ)": 36.8, "r²SCAN-D4": 30.5, "LC-ωPBE-D3(BJ)": 35.4, "ωB97M-V in C-PCM": 36.7}, "energy_without_thermal_terms_by_ωB97M-V_kJ_per_mol": -32.3, "centre": "Si2", "centre's_charge": 1.71, "centre's_neighbours": [{"atoms": "Si2–Ge5", "group": "Ge(Ge)(Ge)(Ge), which leaves", "length_ang": 2.366, "bond_order": 0.93, "charge": -0.21}, {"atoms": "Si2–F1", "group": "F", "length_ang": 1.611, "bond_order": 0.64, "charge": -0.57, "hydrogen_bonds_accepted": 0, "angle_from_the_leaving_atom": 116}, {"atoms": "Si2–F3", "group": "F", "length_ang": 1.607, "bond_order": 0.65, "charge": -0.57, "hydrogen_bonds_accepted": 0, "angle_from_the_leaving_atom": 117}, {"atoms": "Si2–F4", "group": "F", "length_ang": 1.614, "bond_order": 0.63, "charge": -0.58, "hydrogen_bonds_accepted": 0, "angle_from_the_leaving_atom": 112}, {"atoms": "Si2–F9", "group": "F", "length_ang": 3.277, "bond_order": 0, "charge": -0.67, "hydrogen_bonds_accepted": 3, "angle_from_the_leaving_atom": 68}]}, {"point": "intermediate 1", "what": "an adduct", "molecules": "Ge₄SiH₉F₄⁻ + 3 H₂O", "free_energy_at_25_C_kJ_per_mol": {"ωB97M-V": -20.6, "PBE0-D3(BJ)": -13.6, "r²SCAN-D4": -21.2, "LC-ωPBE-D3(BJ)": -13.7, "ωB97M-V in C-PCM": -26.1}, "energy_without_thermal_terms_by_ωB97M-V_kJ_per_mol": -95.0, "centre": "Si2", "centre's_charge": 1.74, "centre's_neighbours": [{"atoms": "Si2–Ge5", "group": "Ge(Ge)(Ge)(Ge), which leaves", "length_ang": 2.394, "bond_order": 0.85, "charge": -0.24}, {"atoms": "Si2–F1", "group": "F", "length_ang": 1.704, "bond_order": 0.51, "charge": -0.65, "hydrogen_bonds_accepted": 0, "angle_from_the_leaving_atom": 90}, {"atoms": "Si2–F3", "group": "F", "length_ang": 1.653, "bond_order": 0.58, "charge": -0.59, "hydrogen_bonds_accepted": 1, "angle_from_the_leaving_atom": 126}, {"atoms": "Si2–F4", "group": "F", "length_ang": 1.643, "bond_order": 0.6, "charge": -0.6, "hydrogen_bonds_accepted": 0, "angle_from_the_leaving_atom": 122}, {"atoms": "Si2–F9", "group": "F", "length_ang": 1.733, "bond_order": 0.47, "charge": -0.62, "hydrogen_bonds_accepted": 1, "angle_from_the_leaving_atom": 92}]}, {"point": "saddle 1", "what": "Between the two ends of its descents, Si2–O11 forms.", "unstable_mode_per_cm": "64i", "that_mode_mostly_changes": ["Si2–O11"], "free_energy_at_25_C_kJ_per_mol": {"ωB97M-V": -2.1, "PBE0-D3(BJ)": 9.1, "r²SCAN-D4": -2.5, "LC-ωPBE-D3(BJ)": 9.7, "ωB97M-V in C-PCM": -13.2}, "energy_without_thermal_terms_by_ωB97M-V_kJ_per_mol": -80.3, "centre": "Si2", "centre's_charge": 1.75, "centre's_neighbours": [{"atoms": "Si2–Ge5", "group": "Ge(Ge)(Ge)(Ge), which leaves", "length_ang": 2.419, "bond_order": 0.82, "charge": -0.21}, {"atoms": "Si2–F1", "group": "F", "length_ang": 1.659, "bond_order": 0.57, "charge": -0.61, "hydrogen_bonds_accepted": 0, "angle_from_the_leaving_atom": 155}, {"atoms": "Si2–F3", "group": "F", "length_ang": 1.653, "bond_order": 0.56, "charge": -0.62, "hydrogen_bonds_accepted": 0, "angle_from_the_leaving_atom": 105}, {"atoms": "Si2–F4", "group": "F", "length_ang": 1.728, "bond_order": 0.48, "charge": -0.61, "hydrogen_bonds_accepted": 1, "angle_from_the_leaving_atom": 88}, {"atoms": "Si2–F9", "group": "F", "length_ang": 1.695, "bond_order": 0.51, "charge": -0.64, "hydrogen_bonds_accepted": 0, "angle_from_the_leaving_atom": 91}, {"atoms": "Si2–O11", "group": "OH₂", "length_ang": 2.673, "bond_order": 0.11, "charge": -0.78, "hydrogen_bonds_accepted": 0, "angle_from_the_leaving_atom": 80}]}, {"point": "intermediate 2", "what": "an adduct", "molecules": "Ge₄SiH₁₁OF₄⁻ + 2 H₂O", "free_energy_at_25_C_kJ_per_mol": {"ωB97M-V": -16.5, "PBE0-D3(BJ)": -6.4, "r²SCAN-D4": -20.2, "LC-ωPBE-D3(BJ)": -5.9, "ωB97M-V in C-PCM": -24.3}, "energy_without_thermal_terms_by_ωB97M-V_kJ_per_mol": -101.0, "centre": "Si2", "centre's_charge": 1.78, "centre's_neighbours": [{"atoms": "Si2–Ge5", "group": "Ge(Ge)(Ge)(Ge), which leaves", "length_ang": 2.478, "bond_order": 0.71, "charge": -0.24}, {"atoms": "Si2–F1", "group": "F", "length_ang": 1.686, "bond_order": 0.53, "charge": -0.64, "hydrogen_bonds_accepted": 0, "angle_from_the_leaving_atom": 176}, {"atoms": "Si2–F3", "group": "F", "length_ang": 1.717, "bond_order": 0.47, "charge": -0.61, "hydrogen_bonds_accepted": 1, "angle_from_the_leaving_atom": 92}, {"atoms": "Si2–F4", "group": "F", "length_ang": 1.688, "bond_order": 0.52, "charge": -0.64, "hydrogen_bonds_accepted": 0, "angle_from_the_leaving_atom": 92}, {"atoms": "Si2–F9", "group": "F", "length_ang": 1.702, "bond_order": 0.5, "charge": -0.65, "hydrogen_bonds_accepted": 0, "angle_from_the_leaving_atom": 88}, {"atoms": "Si2–O12", "group": "OH₂", "length_ang": 1.967, "bond_order": 0.35, "charge": -0.7, "hydrogen_bonds_accepted": 0, "angle_from_the_leaving_atom": 90}]}, {"point": "saddle 2", "what": "Between the two ends of its descents, Si2–Ge5 breaks.", "unstable_mode_per_cm": "36i", "that_mode_mostly_changes": ["Si2–Ge5"], "free_energy_at_25_C_kJ_per_mol": {"ωB97M-V": 5.9, "PBE0-D3(BJ)": 15.4, "r²SCAN-D4": -1.6, "LC-ωPBE-D3(BJ)": 39.8, "ωB97M-V in C-PCM": -4.5}, "energy_without_thermal_terms_by_ωB97M-V_kJ_per_mol": -73.6, "centre": "Si2", "centre's_charge": 2.06, "centre's_neighbours": [{"atoms": "Si2–Ge5", "group": "Ge(Ge)(Ge)(Ge), which leaves", "length_ang": 3.699, "bond_order": 0.06, "charge": -0.41}, {"atoms": "Si2–F1", "group": "F", "length_ang": 1.622, "bond_order": 0.6, "charge": -0.6, "hydrogen_bonds_accepted": 0, "angle_from_the_leaving_atom": 177}, {"atoms": "Si2–F3", "group": "F", "length_ang": 1.662, "bond_order": 0.55, "charge": -0.63, "hydrogen_bonds_accepted": 0, "angle_from_the_leaving_atom": 83}, {"atoms": "Si2–F4", "group": "F", "length_ang": 1.64, "bond_order": 0.6, "charge": -0.6, "hydrogen_bonds_accepted": 0, "angle_from_the_leaving_atom": 76}, {"atoms": "Si2–F9", "group": "F", "length_ang": 1.662, "bond_order": 0.55, "charge": -0.63, "hydrogen_bonds_accepted": 0, "angle_from_the_leaving_atom": 84}, {"atoms": "Si2–O11", "group": "OH₂", "length_ang": 1.744, "bond_order": 0.54, "charge": -0.72, "hydrogen_bonds_accepted": 0, "angle_from_the_leaving_atom": 69}]}, {"point": "intermediate 3", "what": "an intermediate with the bond broken and a new group on the centre", "molecules": "SiH₂OF₄ + Ge₄H₉⁻ + 2 H₂O", "free_energy_at_25_C_kJ_per_mol": {"ωB97M-V": -5.1, "PBE0-D3(BJ)": -2.1, "r²SCAN-D4": -17.9, "LC-ωPBE-D3(BJ)": 23.7, "ωB97M-V in C-PCM": -20.1}, "energy_without_thermal_terms_by_ωB97M-V_kJ_per_mol": -77.8, "centre": "Si2", "centre's_charge": 2.08, "centre's_neighbours": [{"atoms": "Si2–Ge5", "group": "Ge(Ge)(Ge)(Ge), which leaves", "length_ang": 5.109, "bond_order": 0, "charge": -0.43}, {"atoms": "Si2–F1", "group": "F", "length_ang": 1.627, "bond_order": 0.61, "charge": -0.6, "hydrogen_bonds_accepted": 0, "angle_from_the_leaving_atom": 161}, {"atoms": "Si2–F3", "group": "F", "length_ang": 1.671, "bond_order": 0.54, "charge": -0.64, "hydrogen_bonds_accepted": 0, "angle_from_the_leaving_atom": 96}, {"atoms": "Si2–F4", "group": "F", "length_ang": 1.626, "bond_order": 0.61, "charge": -0.6, "hydrogen_bonds_accepted": 0, "angle_from_the_leaving_atom": 80}, {"atoms": "Si2–F9", "group": "F", "length_ang": 1.671, "bond_order": 0.54, "charge": -0.64, "hydrogen_bonds_accepted": 0, "angle_from_the_leaving_atom": 81}, {"atoms": "Si2–O11", "group": "OH₂", "length_ang": 1.709, "bond_order": 0.58, "charge": -0.74, "hydrogen_bonds_accepted": 0, "angle_from_the_leaving_atom": 42}]}, {"point": "saddle 3", "what": "Between the two ends of its descents, H24 moves from O11 to O12.", "unstable_mode_per_cm": "393i", "that_mode_mostly_changes": ["O11–H24", "O12–H24"], "free_energy_at_25_C_kJ_per_mol": {"ωB97M-V": -2.6, "PBE0-D3(BJ)": -1.5, "r²SCAN-D4": -18.5, "LC-ωPBE-D3(BJ)": 22.9, "ωB97M-V in C-PCM": -15.9}, "energy_without_thermal_terms_by_ωB97M-V_kJ_per_mol": -72.3, "centre": "Si2", "centre's_charge": 2.07, "centre's_neighbours": [{"atoms": "Si2–Ge5", "group": "Ge(Ge)(Ge)(Ge), which leaves", "length_ang": 5.087, "bond_order": 0, "charge": -0.42}, {"atoms": "Si2–F1", "group": "F", "length_ang": 1.682, "bond_order": 0.53, "charge": -0.64, "hydrogen_bonds_accepted": 0, "angle_from_the_leaving_atom": 92}, {"atoms": "Si2–F3", "group": "F", "length_ang": 1.632, "bond_order": 0.6, "charge": -0.6, "hydrogen_bonds_accepted": 0, "angle_from_the_leaving_atom": 79}, {"atoms": "Si2–F4", "group": "F", "length_ang": 1.681, "bond_order": 0.53, "charge": -0.65, "hydrogen_bonds_accepted": 0, "angle_from_the_leaving_atom": 87}, {"atoms": "Si2–F9", "group": "F", "length_ang": 1.632, "bond_order": 0.6, "charge": -0.6, "hydrogen_bonds_accepted": 0, "angle_from_the_leaving_atom": 164}, {"atoms": "Si2–O11", "group": "OH", "length_ang": 1.685, "bond_order": 0.63, "charge": -0.8, "hydrogen_bonds_accepted": 1, "angle_from_the_leaving_atom": 43}], "other_changing_bonds": [{"atoms": "O11–H24", "length_ang": 1.235, "bond_order": 0.38}, {"atoms": "O12–H24", "length_ang": 1.178, "bond_order": 0.45}]}, {"point": "intermediate 4", "what": "an intermediate with the bond broken and a new group on the centre", "molecules": "SiHOF₄⁻ + Ge₄H₉⁻ + H₃O⁺ + H₂O", "free_energy_at_25_C_kJ_per_mol": {"ωB97M-V": -3.4, "PBE0-D3(BJ)": -0.5, "r²SCAN-D4": -17.3, "LC-ωPBE-D3(BJ)": 24.0, "ωB97M-V in C-PCM": -16.4}, "energy_without_thermal_terms_by_ωB97M-V_kJ_per_mol": -82.2, "centre": "Si2", "centre's_charge": 2.06, "centre's_neighbours": [{"atoms": "Si2–Ge5", "group": "Ge(Ge)(Ge)(Ge), which leaves", "length_ang": 5.023, "bond_order": 0, "charge": -0.43}, {"atoms": "Si2–F1", "group": "F", "length_ang": 1.687, "bond_order": 0.53, "charge": -0.64, "hydrogen_bonds_accepted": 0, "angle_from_the_leaving_atom": 100}, {"atoms": "Si2–F3", "group": "F", "length_ang": 1.63, "bond_order": 0.6, "charge": -0.6, "hydrogen_bonds_accepted": 0, "angle_from_the_leaving_atom": 73}, {"atoms": "Si2–F4", "group": "F", "length_ang": 1.699, "bond_order": 0.5, "charge": -0.62, "hydrogen_bonds_accepted": 1, "angle_from_the_leaving_atom": 80}, {"atoms": "Si2–F9", "group": "F", "length_ang": 1.632, "bond_order": 0.6, "charge": -0.6, "hydrogen_bonds_accepted": 0, "angle_from_the_leaving_atom": 166}, {"atoms": "Si2–O12", "group": "OH", "length_ang": 1.675, "bond_order": 0.67, "charge": -0.86, "hydrogen_bonds_accepted": 1, "angle_from_the_leaving_atom": 50}]}, {"point": "saddle 4", "what": "Between the two ends of its descents, H26 moves from O12 to Ge5.", "unstable_mode_per_cm": "1250i", "that_mode_mostly_changes": ["O12–H26", "Ge5–H26"], "free_energy_at_25_C_kJ_per_mol": {"ωB97M-V": -0.7, "PBE0-D3(BJ)": 0.2, "r²SCAN-D4": -20.8, "LC-ωPBE-D3(BJ)": 19.2, "ωB97M-V in C-PCM": -15.9}, "energy_without_thermal_terms_by_ωB97M-V_kJ_per_mol": -72.3, "centre": "Si2", "centre's_charge": 2.05, "centre's_neighbours": [{"atoms": "Si2–Ge5", "group": "Ge(Ge)(Ge)(Ge), which leaves", "length_ang": 4.648, "bond_order": 0, "charge": -0.3}, {"atoms": "Si2–F1", "group": "F", "length_ang": 1.688, "bond_order": 0.53, "charge": -0.64, "hydrogen_bonds_accepted": 0, "angle_from_the_leaving_atom": 91}, {"atoms": "Si2–F3", "group": "F", "length_ang": 1.703, "bond_order": 0.5, "charge": -0.62, "hydrogen_bonds_accepted": 1, "angle_from_the_leaving_atom": 90}, {"atoms": "Si2–F4", "group": "F", "length_ang": 1.633, "bond_order": 0.6, "charge": -0.6, "hydrogen_bonds_accepted": 0, "angle_from_the_leaving_atom": 173}, {"atoms": "Si2–F9", "group": "F", "length_ang": 1.632, "bond_order": 0.6, "charge": -0.6, "hydrogen_bonds_accepted": 0, "angle_from_the_leaving_atom": 56}, {"atoms": "Si2–O11", "group": "OH", "length_ang": 1.671, "bond_order": 0.68, "charge": -0.88, "hydrogen_bonds_accepted": 1, "angle_from_the_leaving_atom": 66}], "other_changing_bonds": [{"atoms": "Ge5–H26", "length_ang": 1.876, "bond_order": 0.5}, {"atoms": "O12–H26", "length_ang": 1.23, "bond_order": 0.41}]}, {"point": "the products' complex", "molecules": "SiHOF₄⁻ + Ge₄H₁₀ + 2 H₂O", "free_energy_at_25_C_kJ_per_mol": {"ωB97M-V": -107.0, "PBE0-D3(BJ)": -86.4, "r²SCAN-D4": -105.2, "LC-ωPBE-D3(BJ)": -95.1, "ωB97M-V in C-PCM": -110.2}, "energy_without_thermal_terms_by_ωB97M-V_kJ_per_mol": -177.6, "centre": "Si2", "centre's_charge": 2.05, "centre's_neighbours": [{"atoms": "Si2–Ge5", "group": "GeH(Ge)(Ge)(Ge), which leaves", "length_ang": 4.441, "bond_order": 0, "charge": 0.02}, {"atoms": "Si2–F1", "group": "F", "length_ang": 1.697, "bond_order": 0.5, "charge": -0.62, "hydrogen_bonds_accepted": 1}, {"atoms": "Si2–F3", "group": "F", "length_ang": 1.635, "bond_order": 0.59, "charge": -0.6, "hydrogen_bonds_accepted": 0}, {"atoms": "Si2–F4", "group": "F", "length_ang": 1.637, "bond_order": 0.59, "charge": -0.6, "hydrogen_bonds_accepted": 0}, {"atoms": "Si2–F9", "group": "F", "length_ang": 1.695, "bond_order": 0.52, "charge": -0.65, "hydrogen_bonds_accepted": 0}, {"atoms": "Si2–O10", "group": "OH", "length_ang": 1.666, "bond_order": 0.7, "charge": -0.88, "hydrogen_bonds_accepted": 1}]}], "barrier": {"at_25_C_kJ_per_mol": {"ωB97M-V": 31.3, "PBE0-D3(BJ)": 36.8, "r²SCAN-D4": 30.5, "LC-ωPBE-D3(BJ)": 53.4, "ωB97M-V in C-PCM": 36.7}, "range_over_the_methods_kJ_per_mol": 22.9, "that_range_as_percent_of_ωB97M-V's_barrier": 73, "by_ωB97M-V_it_runs": "from the separate reactants to held point 1", "its_parts_by_ωB97M-V_kJ_per_mol": {"energy_in_a_vacuum": -67.8, "the_continuum": 35.5, "zero_point_energy": 6.4, "thermal_enthalpy": 0.1, "minus_T_times_entropy": 57.0}, "the_same_rise_by_the_structures'_B3LYP-D4_kJ_per_mol": 40.0}, "rates": [{"celsius": 25, "barrier_by_ωB97M-V_kJ_per_mol": 31.3, "log10_of_the_rate_per_second_with_1_mol_per_L_of_etchant": {"ωB97M-V": 7.3, "PBE0-D3(BJ)": 6.3, "r²SCAN-D4": 7.5, "LC-ωPBE-D3(BJ)": 3.4, "ωB97M-V in C-PCM": 6.4}, "log10_of_the_dilute_rate_constant_from_the_separate_reactants_by_ωB97M-V_L_per_mol_s": 7.3}, {"celsius": 80, "barrier_by_ωB97M-V_kJ_per_mol": 41.8, "log10_of_the_rate_per_second_with_1_mol_per_L_of_etchant": {"ωB97M-V": 6.7, "PBE0-D3(BJ)": 5.9, "r²SCAN-D4": 6.8, "LC-ωPBE-D3(BJ)": 4.7, "ωB97M-V in C-PCM": 5.9}}], "no_reactants'_complex": "By ωB97M-V at 25 °C, the lowest that was found lies above both the separate reactants and a saddle or held point that leads on from it, so it's left out, and the path starts from the separate reactants.", "other_minima": [{"point": "intermediate 5", "what": "an adduct", "molecules": "Ge₄SiH₁₀OF₃⁻ + HF + 2 H₂O", "free_energy_at_25_C_kJ_per_mol": {"ωB97M-V": -2.5, "PBE0-D3(BJ)": -1.8, "r²SCAN-D4": -7.0, "LC-ωPBE-D3(BJ)": -1.0, "ωB97M-V in C-PCM": -17.0}, "energy_without_thermal_terms_by_ωB97M-V_kJ_per_mol": -78.0, "centre": "Si2", "centre's_charge": 1.71, "centre's_neighbours": [{"atoms": "Si2–Ge5", "group": "Ge(Ge)(Ge)(Ge), which leaves", "length_ang": 2.396, "bond_order": 0.84, "charge": -0.24}, {"atoms": "Si2–F1", "group": "F", "length_ang": 1.739, "bond_order": 0.45, "charge": -0.62, "hydrogen_bonds_accepted": 1, "angle_from_the_leaving_atom": 91}, {"atoms": "Si2–F3", "group": "F", "length_ang": 1.724, "bond_order": 0.49, "charge": -0.65, "hydrogen_bonds_accepted": 0, "angle_from_the_leaving_atom": 91}, {"atoms": "Si2–F4", "group": "F", "length_ang": 1.648, "bond_order": 0.59, "charge": -0.6, "hydrogen_bonds_accepted": 0, "angle_from_the_leaving_atom": 121}, {"atoms": "Si2–O12", "group": "OH", "length_ang": 1.684, "bond_order": 0.69, "charge": -0.88, "hydrogen_bonds_accepted": 1, "angle_from_the_leaving_atom": 124}]}], "ways_into_side_wells": [{"from": "the reactants' complex", "to": "an adduct", "point": "held point 2", "what": "No lower saddle was found for this part, in which Si2–O11 forms. In its place this is the structure relaxed with Si2–O11 held apart, from which DFT falls to the bonded side when it's let go.", "force_left_on_that_bond_eV_per_ang": 0.03, "free_energy_at_25_C_kJ_per_mol": {"ωB97M-V": 37.3, "PBE0-D3(BJ)": 39.8, "r²SCAN-D4": 36.1, "LC-ωPBE-D3(BJ)": 40.8, "ωB97M-V in C-PCM": 43.5}, "energy_without_thermal_terms_by_ωB97M-V_kJ_per_mol": -25.5, "centre": "Si2", "centre's_charge": 1.71, "centre's_neighbours": [{"atoms": "Si2–Ge5", "group": "Ge(Ge)(Ge)(Ge), which leaves", "length_ang": 2.367, "bond_order": 0.93, "charge": -0.23}, {"atoms": "Si2–F1", "group": "F", "length_ang": 1.614, "bond_order": 0.63, "charge": -0.58, "hydrogen_bonds_accepted": 0, "angle_from_the_leaving_atom": 111}, {"atoms": "Si2–F3", "group": "F", "length_ang": 1.607, "bond_order": 0.65, "charge": -0.57, "hydrogen_bonds_accepted": 0, "angle_from_the_leaving_atom": 116}, {"atoms": "Si2–F4", "group": "F", "length_ang": 1.611, "bond_order": 0.64, "charge": -0.57, "hydrogen_bonds_accepted": 0, "angle_from_the_leaving_atom": 117}, {"atoms": "Si2–O11", "group": "OH₂", "length_ang": 3.369, "bond_order": 0, "charge": -0.84, "hydrogen_bonds_accepted": 0, "angle_from_the_leaving_atom": 85}], "other_imaginary_modes_counted_as_real_per_cm": ["37i"]}, {"from": "an adduct", "to": "intermediate 5", "point": "saddle 5", "what": "Between the two ends of its descents, H22 moves from O10 to F9 and H27 moves from O12 to O10.", "unstable_mode_per_cm": "276i", "that_mode_mostly_changes": ["O10–H27", "O12–H27"], "free_energy_at_25_C_kJ_per_mol": {"ωB97M-V": 29.6, "PBE0-D3(BJ)": 23.6, "r²SCAN-D4": 13.0, "LC-ωPBE-D3(BJ)": 25.9, "ωB97M-V in C-PCM": 16.9}, "energy_without_thermal_terms_by_ωB97M-V_kJ_per_mol": -42.7, "centre": "Si2", "centre's_charge": 1.72, "centre's_neighbours": [{"atoms": "Si2–Ge5", "group": "Ge(Ge)(Ge)(Ge), which leaves", "length_ang": 2.387, "bond_order": 0.85, "charge": -0.23}, {"atoms": "Si2–F1", "group": "F", "length_ang": 1.71, "bond_order": 0.49, "charge": -0.65, "hydrogen_bonds_accepted": 0, "angle_from_the_leaving_atom": 92}, {"atoms": "Si2–F3", "group": "F", "length_ang": 1.71, "bond_order": 0.49, "charge": -0.65, "hydrogen_bonds_accepted": 0, "angle_from_the_leaving_atom": 91}, {"atoms": "Si2–F4", "group": "F", "length_ang": 1.645, "bond_order": 0.6, "charge": -0.6, "hydrogen_bonds_accepted": 0, "angle_from_the_leaving_atom": 126}, {"atoms": "Si2–O12", "group": "OH₂", "length_ang": 1.723, "bond_order": 0.59, "charge": -0.76, "hydrogen_bonds_accepted": 0, "angle_from_the_leaving_atom": 120}], "other_changing_bonds": [{"atoms": "F9–H22", "length_ang": 1.42, "bond_order": 0.21}, {"atoms": "O10–H22", "length_ang": 1.041, "bond_order": 0.63}, {"atoms": "O10–H27", "length_ang": 1.322, "bond_order": 0.32}, {"atoms": "O12–H27", "length_ang": 1.119, "bond_order": 0.51}]}, {"from": "intermediate 2", "to": "intermediate 5", "point": "saddle 6", "what": "Between the two ends of its descents, Si2–F9 breaks, H22 moves from O11 to F9, H25 moves from O12 to O10 and H26 moves from O10 to O11.", "unstable_mode_per_cm": "232i", "that_mode_mostly_changes": ["F9–H22", "O11–H22", "Si2–F9"], "free_energy_at_25_C_kJ_per_mol": {"ωB97M-V": 34.9, "PBE0-D3(BJ)": 42.4, "r²SCAN-D4": 24.1, "LC-ωPBE-D3(BJ)": 44.1, "ωB97M-V in C-PCM": 18.8}, "energy_without_thermal_terms_by_ωB97M-V_kJ_per_mol": -39.4, "centre": "Si2", "centre's_charge": 1.72, "centre's_neighbours": [{"atoms": "Si2–Ge5", "group": "Ge(Ge)(Ge)(Ge), which leaves", "length_ang": 2.446, "bond_order": 0.76, "charge": -0.19}, {"atoms": "Si2–F1", "group": "F", "length_ang": 1.701, "bond_order": 0.49, "charge": -0.64, "hydrogen_bonds_accepted": 0, "angle_from_the_leaving_atom": 89}, {"atoms": "Si2–F3", "group": "F", "length_ang": 1.71, "bond_order": 0.5, "charge": -0.64, "hydrogen_bonds_accepted": 0, "angle_from_the_leaving_atom": 90}, {"atoms": "Si2–F4", "group": "F", "length_ang": 1.68, "bond_order": 0.53, "charge": -0.64, "hydrogen_bonds_accepted": 0, "angle_from_the_leaving_atom": 97}, {"atoms": "Si2–F9", "group": "F", "length_ang": 2.178, "bond_order": 0.21, "charge": -0.57, "hydrogen_bonds_accepted": 1, "angle_from_the_leaving_atom": 81}, {"atoms": "Si2–O12", "group": "OH", "length_ang": 1.725, "bond_order": 0.63, "charge": -0.87, "hydrogen_bonds_accepted": 1, "angle_from_the_leaving_atom": 165}], "other_changing_bonds": [{"atoms": "F9–H22", "length_ang": 1.157, "bond_order": 0.39}, {"atoms": "O11–H22", "length_ang": 1.191, "bond_order": 0.43}, {"atoms": "O11–H26", "length_ang": 1.021, "bond_order": 0.66}]}, {"from": "intermediate 2", "to": "an adduct", "point": "saddle 7", "what": "Between the two ends of its descents, H22 moves from O11 to O10 and H26 moves from O10 to O12.", "unstable_mode_per_cm": "214i", "that_mode_mostly_changes": ["O11–H22"], "free_energy_at_25_C_kJ_per_mol": {"ωB97M-V": 40.7, "PBE0-D3(BJ)": 50.9, "r²SCAN-D4": 30.5, "LC-ωPBE-D3(BJ)": 54.6, "ωB97M-V in C-PCM": 34.1}, "energy_without_thermal_terms_by_ωB97M-V_kJ_per_mol": -38.9, "centre": "Si2", "centre's_charge": 1.77, "centre's_neighbours": [{"atoms": "Si2–Ge5", "group": "Ge(Ge)(Ge)(Ge), which leaves", "length_ang": 2.504, "bond_order": 0.66, "charge": -0.24}, {"atoms": "Si2–F1", "group": "F", "length_ang": 1.703, "bond_order": 0.5, "charge": -0.65, "hydrogen_bonds_accepted": 0, "angle_from_the_leaving_atom": 93}, {"atoms": "Si2–F3", "group": "F", "length_ang": 1.817, "bond_order": 0.4, "charge": -0.59, "hydrogen_bonds_accepted": 1, "angle_from_the_leaving_atom": 88}, {"atoms": "Si2–F4", "group": "F", "length_ang": 1.716, "bond_order": 0.49, "charge": -0.64, "hydrogen_bonds_accepted": 1, "angle_from_the_leaving_atom": 176}, {"atoms": "Si2–F9", "group": "F", "length_ang": 1.713, "bond_order": 0.5, "charge": -0.65, "hydrogen_bonds_accepted": 0, "angle_from_the_leaving_atom": 90}, {"atoms": "Si2–O11", "group": "OH", "length_ang": 1.749, "bond_order": 0.58, "charge": -0.94, "hydrogen_bonds_accepted": 1, "angle_from_the_leaving_atom": 91}], "other_changing_bonds": [{"atoms": "O10–H26", "length_ang": 1.439, "bond_order": 0.24}, {"atoms": "O11–H22", "length_ang": 2.214, "bond_order": 0}, {"atoms": "O12–H26", "length_ang": 1.063, "bond_order": 0.58}]}, {"from": "an adduct", "to": "intermediate 5", "point": "saddle 8", "what": "Between the two ends of its descents, Si2–F9 breaks and H22 moves from O11 to F9.", "unstable_mode_per_cm": "239i", "that_mode_mostly_changes": ["F9–H22", "O11–H22", "Si2–F9"], "free_energy_at_25_C_kJ_per_mol": {"ωB97M-V": 38.2, "PBE0-D3(BJ)": 45.9, "r²SCAN-D4": 29.4, "LC-ωPBE-D3(BJ)": 47.6, "ωB97M-V in C-PCM": 36.3}, "energy_without_thermal_terms_by_ωB97M-V_kJ_per_mol": -38.9, "centre": "Si2", "centre's_charge": 1.74, "centre's_neighbours": [{"atoms": "Si2–Ge5", "group": "Ge(Ge)(Ge)(Ge), which leaves", "length_ang": 2.461, "bond_order": 0.73, "charge": -0.22}, {"atoms": "Si2–F1", "group": "F", "length_ang": 1.693, "bond_order": 0.51, "charge": -0.64, "hydrogen_bonds_accepted": 0, "angle_from_the_leaving_atom": 89}, {"atoms": "Si2–F3", "group": "F", "length_ang": 1.68, "bond_order": 0.54, "charge": -0.63, "hydrogen_bonds_accepted": 0, "angle_from_the_leaving_atom": 163}, {"atoms": "Si2–F4", "group": "F", "length_ang": 1.734, "bond_order": 0.47, "charge": -0.61, "hydrogen_bonds_accepted": 1, "angle_from_the_leaving_atom": 90}, {"atoms": "Si2–F9", "group": "F", "length_ang": 2.171, "bond_order": 0.22, "charge": -0.56, "hydrogen_bonds_accepted": 1, "angle_from_the_leaving_atom": 83}, {"atoms": "Si2–O12", "group": "OH", "length_ang": 1.705, "bond_order": 0.63, "charge": -0.95, "hydrogen_bonds_accepted": 0, "angle_from_the_leaving_atom": 99}], "other_changing_bonds": [{"atoms": "F9–H22", "length_ang": 1.158, "bond_order": 0.39}, {"atoms": "O11–H22", "length_ang": 1.19, "bond_order": 0.43}]}], "net_reaction": {"about": "That bond's reaction with the neutral reagent, between separate molecules in the continuum with no explicit water, each at 1 mol/L but for water, which is pure. Against eight measured equilibria, ωB97M-V's net reactions are 28 kJ/mol (109%) too favourable for the four in which HF replaces a borate's OH, and 6 (47%) off on average for the rest. Against the NBS tables (Wagman et al., J. Phys. Chem. Ref. Data 11, Suppl. 2, 1982), ωB97M-V in SMD hydrates a lone HF 14 kJ/mol (43%) too weakly, and a water 4 kJ/mol (16%) too strongly, which by itself makes the side with HF too high.", "smiles": "F + F[Si](F)(F)[Ge]([GeH3])([GeH3])[GeH3] >> F[Si](F)(F)F + [GeH3][GeH]([GeH3])[GeH3]", "free_energy_at_25_C_kJ_per_mol": {"ωB97M-V": -99.6, "PBE0-D3(BJ)": -85.7, "r²SCAN-D4": -105.2, "LC-ωPBE-D3(BJ)": -87.4, "ωB97M-V in C-PCM": -108.5}, "energy_without_thermal_terms_by_ωB97M-V_kJ_per_mol": -86.1}, "other_saddles_or_held_points": {"about": "These are the structures' own B3LYP-D4 energies, with no thermal terms, above the separate reactants. None is on the paths above.", "list": [{"between": ["intermediate 4", "intermediate 2"], "is_a_saddle": true, "energy_kJ_per_mol": -35.9, "changing_bonds_ang": ["Si–Ge 3.46", "O–H 1.05", "O–H 1.46"]}, {"between": ["intermediate 4", "an adduct"], "is_a_saddle": true, "energy_kJ_per_mol": -18.2, "changing_bonds_ang": ["Si–Ge 3.27", "O–H 1.14", "O–H 1.30"]}]}, "starts_in_the_search": 8427, "doubts": ["Some of these results are doubtful; see the notes after them."], "series": ["SiF₃ bound to a larger piece of Si or SiGe, in which what changes is the group that leaves", "SiF₃–Ge(GeH₃)₃ with each etchant"], "structures_ang": {"the separate cluster": ["F 1.381 2.529 -1.550", "Si 0.359 2.199 -0.351", "F -0.966 3.034 -0.725", "F 0.973 2.987 0.911", "Ge -0.016 -0.105 0.017", "Ge 2.185 -1.148 0.171", "Ge -1.272 -0.265 2.104", "Ge -1.291 -0.909 -1.905", "H 1.997 -2.652 0.444", "H 2.993 -0.519 1.321", "H 2.951 -0.962 -1.153", "H -1.559 -1.750 2.393", "H -0.448 0.329 3.263", "H -2.604 0.498 1.982", "H -0.506 -0.660 -3.206", "H -1.530 -2.421 -1.736", "H -2.648 -0.184 -1.979"], "held point 1": ["F -2.829 0.929 0.285", "Si -2.092 -0.418 0.773", "F -1.716 -0.136 2.310", "F -3.309 -1.473 0.885", "Ge -0.352 -1.200 -0.626", "Ge 1.644 -1.556 0.732", "Ge -0.037 0.419 -2.423", "Ge -1.154 -3.331 -1.514", "F 0.430 1.670 0.663", "O -1.314 3.569 0.433", "O 1.105 1.451 3.161", "O 2.752 2.442 -0.203", "H 2.197 -2.966 0.436", "H 1.315 -1.469 2.234", "H 2.725 -0.518 0.382", "H -0.410 -0.243 -3.767", "H 1.441 0.845 -2.479", "H -0.924 1.660 -2.223", "H -2.474 -3.142 -2.290", "H -0.096 -3.907 -2.477", "H -1.392 -4.348 -0.379", "H -2.149 3.098 0.300", "H -0.639 2.837 0.518", "H 1.333 0.517 3.280", "H 0.831 1.514 2.204", "H 3.256 1.624 -0.327", "H 1.858 2.132 0.111"], "intermediate 1": ["F 0.896 2.806 0.211", "Si 0.877 1.594 -0.987", "F 2.449 1.229 -0.632", "F 0.761 2.741 -2.159", "Ge -1.056 0.611 0.028", "Ge -0.826 0.329 2.443", "Ge -1.818 -1.491 -0.945", "Ge -2.873 2.218 -0.276", "F 0.919 0.381 -2.224", "O 3.041 -0.153 1.827", "O 1.670 -2.360 0.858", "O 1.872 -2.151 -1.880", "H -2.220 0.319 3.111", "H -0.011 1.478 3.074", "H -0.134 -1.003 2.804", "H -0.964 -2.692 -0.484", "H -1.781 -1.448 -2.488", "H -3.277 -1.776 -0.521", "H -4.173 1.717 0.392", "H -3.177 2.450 -1.774", "H -2.522 3.589 0.346", "H 2.964 0.464 1.081", "H 2.556 -0.952 1.513", "H 1.745 -2.312 -0.126", "H 0.731 -2.197 1.038", "H 2.796 -2.153 -2.174", "H 1.553 -1.240 -2.054"], "saddle 1": ["F -2.410 -1.400 1.425", "Si -1.469 -1.188 0.076", "F -2.558 -1.580 -1.104", "F -1.931 0.477 0.113", "Ge 0.533 -0.539 -1.119", "Ge 2.447 -1.996 -0.703", "Ge 0.118 -0.648 -3.527", "Ge 1.290 1.737 -0.670", "F -0.873 -2.762 0.269", "O -0.155 1.909 3.015", "O 0.151 -0.700 2.146", "O -2.770 2.037 2.154", "H 2.801 -2.031 0.805", "H 2.175 -3.454 -1.139", "H 3.718 -1.525 -1.451", "H -1.067 0.257 -3.944", "H -0.234 -2.087 -3.976", "H 1.344 -0.201 -4.359", "H 1.887 1.877 0.751", "H 2.394 2.179 -1.662", "H 0.140 2.765 -0.784", "H 0.349 2.446 2.384", "H -1.100 2.039 2.759", "H 1.088 -0.819 1.930", "H 0.082 0.236 2.454", "H -3.363 1.552 2.746", "H -2.589 1.419 1.413"], "intermediate 2": ["F 1.514 -2.617 2.244", "Si 1.251 -1.324 1.194", "F 0.340 -2.363 0.175", "F 2.696 -1.622 0.375", "Ge 0.745 0.639 -0.232", "Ge 2.786 1.747 -1.009", "Ge -0.547 0.329 -2.290", "Ge -0.460 2.437 0.917", "F 1.955 -0.264 2.325", "O -2.647 -0.774 0.856", "O -2.101 -2.772 -0.923", "O -0.426 -1.048 2.184", "H 3.742 2.099 0.161", "H 3.605 0.856 -1.979", "H 2.517 3.074 -1.764", "H -0.308 1.458 -3.327", "H -0.205 -0.999 -3.011", "H -2.074 0.303 -2.029", "H -1.984 2.165 1.007", "H -0.314 3.823 0.238", "H 0.029 2.617 2.378", "H -1.167 -2.688 -0.638", "H -2.618 0.081 0.397", "H -2.574 -1.455 0.141", "H -2.104 -2.484 -1.849", "H -0.365 -0.301 2.803", "H -1.285 -0.918 1.655"], "saddle 2": ["F -1.727 -4.107 1.270", "Si -1.332 -2.539 1.147", "F -2.185 -2.250 -0.250", "F -2.448 -1.687 1.994", "Ge -0.291 0.983 0.702", "Ge -0.340 3.367 1.456", "Ge 1.797 1.351 -0.619", "Ge -1.779 1.478 -1.242", "F -0.315 -2.506 2.461", "O 0.101 -1.672 -2.260", "O 0.104 -2.444 0.162", "O 2.385 -1.813 1.131", "H -1.685 3.768 2.138", "H -0.120 4.481 0.383", "H 0.732 3.682 2.545", "H 1.869 2.598 -1.557", "H 3.065 1.487 0.282", "H 2.169 0.164 -1.567", "H -3.278 1.640 -0.841", "H -1.831 0.334 -2.311", "H -1.479 2.747 -2.103", "H -0.619 -1.020 -2.364", "H 0.913 -1.137 -2.326", "H 1.020 -2.213 0.567", "H 0.065 -2.146 -0.828", "H 2.970 -1.551 0.401", "H 2.240 -0.992 1.632"], "intermediate 3": ["F -1.937 -4.769 0.491", "Si -1.689 -3.162 0.443", "F -1.890 -3.154 -1.216", "F -2.988 -2.202 0.635", "Ge 0.620 1.387 0.733", "Ge 0.345 3.793 1.305", "Ge 2.050 1.852 -1.250", "Ge -1.500 1.275 -0.570", "F -1.388 -3.133 2.087", "O 0.662 -1.643 -2.034", "O -0.125 -2.516 0.204", "O 1.392 -1.606 1.967", "H -0.749 4.040 2.387", "H -0.040 4.758 0.142", "H 1.634 4.419 1.916", "H 1.470 2.752 -2.385", "H 3.407 2.523 -0.881", "H 2.489 0.551 -1.999", "H -2.759 1.109 0.333", "H -1.588 0.068 -1.553", "H -1.831 2.509 -1.466", "H -0.047 -1.034 -2.308", "H 1.439 -1.065 -1.924", "H 0.494 -2.182 0.989", "H 0.209 -2.177 -0.720", "H 1.069 -1.762 2.870", "H 1.252 -0.632 1.803"], "saddle 3": ["F 3.147 -2.020 0.774", "Si 3.204 -1.481 -0.817", "F 3.718 -0.016 -0.314", "F 3.232 -0.952 -2.413", "Ge -1.211 1.004 -0.353", "Ge -2.948 -0.050 1.073", "Ge -2.179 3.286 -0.228", "Ge 0.422 1.368 1.484", "F 4.346 -2.596 -1.160", "O 0.100 -2.487 1.067", "O 1.565 -1.829 -1.000", "O 0.061 -0.906 -2.641", "H -3.156 0.531 2.504", "H -2.689 -1.571 1.314", "H -4.365 -0.015 0.427", "H -1.224 4.381 -0.788", "H -2.572 3.799 1.190", "H -3.479 3.436 -1.073", "H 1.000 0.055 2.095", "H 1.686 2.155 1.026", "H -0.099 2.159 2.723", "H 0.310 -1.792 1.715", "H -0.844 -2.351 0.877", "H 0.836 -1.374 -1.888", "H 1.020 -2.113 -0.199", "H 0.542 -0.405 -3.324", "H -0.426 -0.215 -2.069"], "intermediate 4": ["F -3.059 -2.114 1.855", "Si -2.637 -2.057 0.223", "F -3.108 -0.498 0.145", "F -2.216 -1.999 -1.422", "Ge 1.530 0.738 0.454", "Ge 3.143 2.578 0.830", "Ge 0.129 1.946 -1.202", "Ge 0.083 1.243 2.403", "F -3.774 -3.176 -0.122", "O -0.031 -1.474 -2.968", "O 1.089 -2.181 -0.786", "O -1.065 -2.513 0.578", "H 2.530 3.982 1.113", "H 4.099 2.801 -0.378", "H 4.093 2.313 2.035", "H -1.318 1.383 -1.305", "H 0.686 1.805 -2.654", "H -0.064 3.482 -1.011", "H -1.223 0.399 2.418", "H -0.400 2.717 2.564", "H 0.771 0.914 3.762", "H -0.929 -1.522 -2.579", "H 0.737 -1.895 -1.716", "H 0.243 -2.378 -0.244", "H 1.450 -1.319 -0.363", "H -0.881 -2.642 1.521", "H 0.121 -0.533 -3.152"], "saddle 4": ["F -1.232 1.994 3.010", "Si 0.094 2.488 2.089", "F 1.446 2.981 1.179", "F 0.453 3.626 3.203", "Ge -0.518 -1.100 -0.802", "Ge -1.158 -2.843 -2.420", "Ge -1.908 -1.755 1.123", "Ge 1.692 -1.944 -0.096", "F 0.786 1.023 2.285", "O 2.414 1.905 -1.157", "O -0.879 2.842 0.778", "O -0.208 1.872 -1.625", "H -1.066 -4.291 -1.865", "H -2.617 -2.681 -2.928", "H -0.271 -2.826 -3.695", "H -1.961 -3.286 1.380", "H -1.430 -1.124 2.456", "H -3.387 -1.313 0.956", "H 2.043 -1.596 1.375", "H 2.835 -1.315 -0.945", "H 1.890 -3.481 -0.217", "H 2.682 0.979 -1.040", "H 2.242 2.238 -0.252", "H -1.824 2.681 0.929", "H -0.495 2.328 -0.782", "H -0.419 0.692 -1.351", "H 0.796 1.906 -1.587"], "the products' complex": ["F -0.246 2.153 2.424", "Si -0.702 2.930 0.986", "F 0.843 2.835 0.459", "F -1.081 4.268 1.848", "Ge 0.936 -0.819 -0.744", "Ge 3.119 -0.411 -1.745", "Ge -0.816 -0.053 -2.253", "Ge 0.633 -3.194 -0.296", "F -1.132 3.733 -0.443", "O -1.828 1.733 0.711", "O -2.170 -0.898 1.517", "O -0.168 -0.471 3.435", "H 3.246 -1.171 -3.083", "H 4.261 -0.883 -0.819", "H 3.328 1.093 -2.031", "H -0.681 -0.784 -3.607", "H -2.222 -0.354 -1.693", "H -0.716 1.463 -2.522", "H 0.809 -4.014 -1.592", "H -0.785 -3.473 0.251", "H 1.654 -3.711 0.740", "H -2.333 1.851 -0.107", "H -2.035 0.023 1.194", "H -0.864 -0.781 2.814", "H -1.849 -1.464 0.798", "H 0.855 -0.057 0.593", "H -0.054 0.459 3.164"], "intermediate 5": ["F -0.549 -0.597 -2.113", "Si -1.761 -0.293 -0.903", "F -3.002 -0.009 0.260", "F -2.790 0.171 -2.105", "Ge -0.334 1.297 0.180", "Ge -1.624 2.949 1.427", "Ge 1.145 2.486 -1.351", "Ge 1.078 0.164 1.819", "F 1.191 -3.902 1.906", "O 1.994 -1.495 -1.723", "O 0.545 -3.385 -0.372", "O -1.758 -1.940 -0.549", "H -2.376 2.301 2.612", "H -0.717 4.060 2.007", "H -2.680 3.638 0.532", "H 1.922 3.604 -0.620", "H 2.185 1.544 -1.998", "H 0.347 3.153 -2.496", "H 0.253 -0.816 2.682", "H 1.736 1.185 2.776", "H 2.215 -0.640 1.152", "H 2.429 -0.908 -1.085", "H 1.141 -1.052 -1.919", "H 0.921 -3.663 0.958", "H 1.186 -2.774 -0.815", "H -0.316 -2.897 -0.414", "H -2.381 -2.184 0.151"], "held point 2": ["F 1.389 -2.280 -2.573", "Si 1.161 -1.756 -1.063", "F 2.481 -2.264 -0.299", "F -0.026 -2.711 -0.540", "Ge 0.757 0.575 -1.029", "Ge 1.597 1.589 1.024", "Ge 2.023 1.424 -2.942", "Ge -1.634 0.893 -1.412", "F -1.822 -1.008 2.543", "O -2.737 -2.759 0.860", "O 0.692 -1.592 2.269", "O -2.404 1.496 2.261", "H 0.542 1.573 2.142", "H 2.865 0.856 1.502", "H 1.958 3.052 0.696", "H 1.847 2.954 -3.014", "H 1.504 0.796 -4.251", "H 3.522 1.100 -2.790", "H -2.470 -0.059 -0.543", "H -1.946 0.627 -2.899", "H -1.994 2.352 -1.077", "H -2.009 -2.861 0.230", "H -2.401 -2.078 1.508", "H -0.265 -1.338 2.397", "H 1.185 -0.991 2.844", "H -1.647 1.881 1.797", "H -2.169 0.529 2.358"], "saddle 5": ["F -1.170 0.007 -2.193", "Si 0.410 0.412 -1.681", "F 1.960 0.942 -1.191", "F 0.900 0.454 -3.250", "Ge 0.540 -1.484 -0.236", "Ge -0.052 -0.612 1.971", "Ge -1.048 -3.241 -0.803", "Ge 2.788 -2.409 -0.076", "F -1.638 3.677 1.592", "O 0.635 3.142 0.833", "O -2.626 2.376 -0.361", "O -0.215 1.899 -1.077", "H 0.974 0.449 2.433", "H -0.092 -1.724 3.044", "H -1.440 0.065 1.938", "H -0.897 -4.462 0.132", "H -2.503 -2.737 -0.686", "H -0.839 -3.736 -2.253", "H 3.778 -1.369 0.495", "H 2.820 -3.646 0.850", "H 3.315 -2.848 -1.460", "H -0.296 3.394 1.226", "H 1.037 2.524 1.465", "H -2.320 2.890 0.454", "H -3.070 1.585 -0.021", "H -1.222 2.002 -0.914", "H 0.272 2.449 -0.233"], "saddle 6": ["F -1.516 0.289 0.906", "Si -0.116 -0.569 1.350", "F 1.243 -1.582 1.571", "F 0.135 0.300 2.766", "Ge 1.194 0.879 -0.123", "Ge -0.110 1.771 -1.989", "Ge 3.147 -0.177 -1.141", "Ge 2.083 2.862 1.005", "F -0.352 -1.656 -0.522", "O -3.552 -2.284 1.016", "O -2.558 -1.794 -1.310", "O -1.143 -1.789 2.007", "H -0.802 0.647 -2.801", "H -1.241 2.714 -1.505", "H 0.730 2.588 -3.004", "H 4.186 -0.619 -0.078", "H 2.768 -1.452 -1.936", "H 3.902 0.747 -2.130", "H 2.874 3.813 0.070", "H 0.956 3.715 1.640", "H 3.047 2.488 2.160", "H -1.432 -1.701 -0.934", "H -4.178 -1.631 1.364", "H -2.840 -0.932 -1.659", "H -2.677 -2.086 1.465", "H -3.087 -1.956 -0.452", "H -0.661 -2.586 2.266"], "saddle 7": ["F 0.930 2.478 -0.681", "Si 0.444 0.905 -1.118", "F -0.025 -0.778 -1.617", "F 0.033 1.431 -2.699", "Ge 1.037 -0.026 1.130", "Ge 0.842 1.560 2.989", "Ge -0.469 -1.835 1.822", "Ge 3.264 -0.995 1.462", "F 2.023 0.541 -1.676", "O -2.699 1.164 -3.195", "O -1.192 1.220 -0.588", "O -2.041 -1.229 -2.996", "H -0.568 2.205 3.059", "H 1.838 2.744 2.861", "H 1.095 0.947 4.392", "H -0.240 -3.137 1.008", "H -0.375 -2.250 3.315", "H -1.955 -1.452 1.584", "H 3.544 -2.162 0.478", "H 4.393 0.042 1.215", "H 3.522 -1.567 2.881", "H -1.944 1.486 -2.654", "H -3.496 1.389 -2.687", "H -1.647 0.429 -0.269", "H -1.203 -1.104 -2.413", "H -2.433 -0.248 -3.114", "H -2.682 -1.759 -2.488"], "saddle 8": ["F -0.631 2.850 0.908", "Si 0.722 2.003 0.345", "F 1.276 3.398 -0.409", "F 1.966 1.127 -0.487", "Ge -0.461 -0.100 0.831", "Ge -2.773 -0.228 0.041", "Ge 0.505 -2.222 0.077", "Ge -0.655 -0.415 3.253", "F -0.384 1.893 -1.520", "O 2.264 -0.454 -2.641", "O -0.275 0.021 -2.933", "O 1.584 2.159 1.808", "H -3.553 1.086 0.294", "H -3.590 -1.358 0.719", "H -2.854 -0.498 -1.484", "H 0.020 -3.427 0.924", "H 2.053 -2.236 0.149", "H 0.132 -2.554 -1.390", "H 0.724 -0.636 3.925", "H -1.285 0.816 3.955", "H -1.528 -1.635 3.647", "H -0.344 0.960 -2.204", "H 0.695 -0.274 -2.894", "H -0.798 -0.698 -2.538", "H 2.467 -1.360 -2.362", "H 2.285 0.079 -1.816", "H 2.438 1.706 1.802"]}, "notes_on_the_results": {"doubts": ["The highest point of the climb is held point 1, and no saddle, so the barrier is only a rough one."]}, "run_times": ["search by a learned potential (OrbMol-v2) plus a model of solvation (27 atoms): 965 s on 32 vCPUs (AMD EPYC).", "convergence of saddles, with the descents to their ends, by B3LYP-D4 in C-PCM water, in PySCF, 12 runs (27 atoms): 464 to 3,435 s each on 16 vCPUs (AMD EPYC, Intel Xeon).", "relaxation of the lowest candidates by B3LYP-D4 in C-PCM water, in PySCF, 7 runs (27 atoms): 724 to 2,521 s each on 16 vCPUs (AMD EPYC, Intel Xeon).", "vibrations by B3LYP-D4 in C-PCM water, in PySCF, 17 runs (27 atoms): 873 to 1,826 s each on 32 vCPUs (AMD EPYC, Intel Xeon).", "def2-TZVPD single points in PySCF, in four functionals in SMD water, and in ωB97M-V also in C-PCM and a vacuum, 19 runs (27 atoms): 596 to 1,236 s each on 8 vCPUs (AMD EPYC, Intel Xeon).", "search by a learned potential (OrbMol-v2) plus a model of solvation, 4 runs (10 to 17 atoms): 23 to 170 s each on 16 vCPUs (AMD EPYC, Intel Xeon).", "relaxation of the lowest candidates by B3LYP-D4 in C-PCM water, in PySCF, 2 runs (14 to 17 atoms): 34 to 483 s each on 8 vCPUs (AMD EPYC, Intel Xeon).", "vibrations by B3LYP-D4 in C-PCM water, in PySCF, 2 runs (14 to 17 atoms): 192 to 472 s each on 16 vCPUs (AMD EPYC).", "relaxation of the lowest candidates by B3LYP-D4 in C-PCM water, in PySCF, 3 runs (2 to 10 atoms): 12 to 149 s each on 4 vCPUs (AMD EPYC, Intel Xeon).", "vibrations by B3LYP-D4 in C-PCM water, in PySCF, 3 runs (2 to 10 atoms): 7 to 75 s each on 4 vCPUs (AMD EPYC, Intel Xeon).", "search by a learned potential (OrbMol-v2) plus a model of solvation, 2 runs (2 to 5 atoms): 11 to 22 s each on 4 vCPUs (AMD EPYC, Intel Xeon).", "def2-TZVPD single points in PySCF, in four functionals in SMD water, and in ωB97M-V also in C-PCM and a vacuum, 5 runs (2 to 17 atoms): 11 to 491 s each on 4 vCPUs (AMD EPYC, Intel Xeon)."]}